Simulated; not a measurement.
{"material": "amorphous Y₀.₉Nb₀.₁O₁.₆ on GaN", "family": "amorphous insulators on GaN and silicon carbide", "design": {"channel": "GaN", "host": "Y", "guest": "Nb", "share": 0.1, "nitrogen": 0}, "what": "one cell of amorphous Y₀.₉Nb₀.₁O₁.₆", "formula": "Nb4Y34O61", "method": "Quenched from the melt with the learned potential PET-MAD, which also gave the vibrations, and relaxed with its cell in r²SCAN (our DFT code). The gap with vibrations is from one snapshot, so its difference from the gap at rest is noisy. A gap is at Γ. It passes over one filled level for every 20 anions, and up to as many empty ones that are spread over fewer than ten atoms. The optical permittivity is from r²SCAN in VASP.", "check_against_measurements": {"summary": "Barriers for holes were compared with 18 photoemission values from three groups, mostly of simple oxides on GaN. A change of insulator within one group's values was 0.63 eV off, against 1.03 eV for predicting no change, but among the metal oxides alone it was hardly better than predicting no change. Barriers for electrons failed the same check (1.6 eV off, no better than no change), and oxynitrides, the interface's own dipole and the other properties are unchecked.", "properties": {"barrier for holes": {"bar": "missed, with an error in a change of 0.63 eV, where 0.5 was allowed and predicting no change gives 1.03", "least_change_taken_as_resolved": "0.65 eV"}}, "failed": {"barrier for electrons": "an error in a change of 1.63 eV, against a bar of 0.50 and 1.60 for predicting no change"}}, "known_limit": "Against 12 measured cases on GaN and SiC, ten of this method's conduction edges were within about 0.8 eV, as often high as low. MgO's was about 3 eV too low, and that of an oxide of Al and Ti 1.5 eV too high. So a change in the barrier for electrons between insulators was no better than predicting none.", "caveats": ["By our own rule, a cell is partly crystallised if its cations' strongest Bragg peak is over half a perfect crystal's. Glassy ones have 0.15 to 0.4 of it, and some lie between.", "The hybrid's gaps of these glasses can miss those of real films by about 2 eV either way. Silica's is 9.9 eV against a measured 8.9 (Afanas'ev and Stesmans, 2000), and MgO's barriers on GaN are 2.3 eV for holes and 0.1 for electrons, against a measured 1.2 and 2.8 (Supardan and colleagues, 2019)."], "quench_ps": 13.8, "partly_crystallised": false, "density_g_cm3": 5.065, "optical_permittivity_zz": 3.958, "gap_ev": {"r2scan": 4.075, "hse06": 5.168, "dielectric_dependent_pbe0": 5.965, "dielectric_dependent_pbe0_with_vibrations": 5.766}, "cations": {"Nb": {"anions_around": 5.75, "median_bond_angstrom": 1.991}, "Y": {"anions_around": 6.324, "median_bond_angstrom": 2.289}}, "largest_force_left_ev_angstrom": 0.025, "structure_from_learned_potential": {"lattice_angstrom": [[11.34, 0.0, 0.0], [0.0, 11.34, 0.0], [0.0, 0.0, 11.34]], "sites_fractional": [["Nb", 0.9444, 0.8625, 0.4436], ["Y", 0.3377, 0.1275, 0.5957], ["Nb", 0.921, 0.0119, 0.0092], ["Y", 0.0028, 0.6718, 0.6795], ["Y", 0.2371, 0.528, 0.1466], ["O", 0.4058, 0.7734, 0.4338], ["O", 0.78, 0.8461, 0.5234], ["Y", 0.5782, 0.8967, 0.4643], ["O", 0.9565, 0.005, 0.8387], ["O", 0.8876, 0.8066, 0.2941], ["O", 0.4588, 0.2462, 0.0649], ["O", 0.4713, 0.2806, 0.5169], ["O", 0.8403, 0.5383, 0.6975], ["Y", 0.5368, 0.4472, 0.6121], ["O", 0.4146, 0.3133, 0.7394], ["O", 0.0046, 0.8673, 0.6123], ["O", 0.4797, 0.7101, 0.1436], ["O", 0.3667, 0.5268, 0.5664], ["Y", 0.7229, 0.4278, 0.8616], ["O", 0.6442, 0.0385, 0.3353], ["Y", 0.8518, 0.6985, 0.9452], ["O", 0.6789, 0.2476, 0.8913], ["Nb", 0.0406, 0.5205, 0.4307], ["O", 0.9539, 0.1735, 0.6244], ["Y", 0.5911, 0.1848, 0.7396], ["O", 0.728, 0.2399, 0.4282], ["Y", 0.7082, 0.6739, 0.6532], ["Y", 0.062, 0.1831, 0.4579], ["O", 0.2524, 0.1257, 0.0477], ["O", 0.2269, 0.2236, 0.2955], ["O", 0.6329, 0.5837, 0.4922], ["O", 0.4919, 0.2523, 0.3011], ["O", 0.2191, 0.1172, 0.7594], ["Y", 0.3334, 0.2334, 0.9028], ["O", 0.7176, 0.2573, 0.159], ["Y", 0.3291, 0.3586, 0.3904], ["Y", 0.3746, 0.7192, 0.6176], ["O", 0.252, 0.936, 0.2071], ["O", 0.854, 0.5018, 0.0049], ["O", 0.0025, 0.0243, 0.1569], ["Y", 0.6175, 0.8469, 0.1389], ["O", 0.2197, 0.2856, 0.5416], ["O", 0.2021, 0.7299, 0.7091], ["O", 0.5841, 0.5676, 0.7638], ["Y", 0.167, 0.9315, 0.717], ["Y", 0.2086, 0.7032, 0.9086], ["Y", 0.8518, 0.408, 0.1827], ["O", 0.9793, 0.3739, 0.4651], ["Y", 0.5093, 0.9153, 0.7837], ["O", 0.1748, 0.8924, 0.9095], ["O", 0.6916, 0.5121, 0.2493], ["Y", 0.2443, 0.4154, 0.6761], ["O", 0.4966, 0.9922, 0.1031], ["O", 0.4042, 0.7957, 0.8928], ["O", 0.1823, 0.0405, 0.5162], ["O", 0.9413, 0.8431, 0.0301], ["O", 0.8371, 0.7733, 0.7679], ["Y", 0.3782, 0.1228, 0.2109], ["Y", 0.7804, 0.6452, 0.358], ["Y", 0.0369, 0.1864, 0.7996], ["O", 0.4042, 0.4804, 0.252], ["O", 0.5717, 0.0741, 0.572], ["O", 0.6363, 0.7763, 0.3183], ["O", 0.4158, 0.0464, 0.4028], ["O", 0.096, 0.4003, 0.0995], ["Y", 0.5045, 0.63, 0.9593], ["Y", 0.0989, 0.2093, 0.1444], ["Y", 0.0684, 0.8356, 0.1878], ["Y", 0.6147, 0.1374, 0.0229], ["O", 0.4586, 0.087, 0.8621], ["O", 0.9762, 0.1749, 0.9903], ["O", 0.1001, 0.8231, 0.3847], ["O", 0.5957, 0.4707, 0.9985], ["O", 0.1677, 0.341, 0.8386], ["O", 0.6818, 0.3393, 0.6728], ["O", 0.033, 0.6258, 0.8686], ["O", 0.7682, 0.0184, 0.0798], ["O", 0.3528, 0.9249, 0.6494], ["Y", 0.0245, 0.4437, 0.9252], ["Y", 0.2732, 0.9154, 0.3974], ["Nb", 0.5809, 0.1735, 0.4264], ["Y", 0.4979, 0.6388, 0.3203], ["O", 0.9385, 0.6595, 0.4879], ["O", 0.5562, 0.7982, 0.6383], ["O", 0.3166, 0.5516, 0.9695], ["O", 0.1603, 0.694, 0.1042], ["O", 0.9154, 0.3401, 0.8062], ["O", 0.9342, 0.024, 0.4112], ["Y", 0.8621, 0.3522, 0.6219], ["Y", 0.8155, 0.1173, 0.2692], ["O", 0.1833, 0.504, 0.3506], ["Y", 0.3187, 0.9417, 0.0196], ["O", 0.9539, 0.2462, 0.2687], ["Y", 0.8352, 0.9529, 0.6966], ["Y", 0.5606, 0.3859, 0.1625], ["O", 0.6707, 0.7495, 0.9833], ["O", 0.6802, 0.0105, 0.7876], ["O", 0.1001, 0.5255, 0.5952], ["O", 0.9383, 0.541, 0.2934]]}, "structure_after_r2scan": {"lattice_angstrom": [[10.976, -0.024, 0.043], [-0.024, 11.697, 0.175], [0.043, 0.175, 11.163]], "sites_fractional": [["Nb", 0.9248, 0.8713, 0.4443], ["Y", 0.3389, 0.1197, 0.6111], ["Nb", 0.9686, 0.9828, 0.9918], ["Y", 0.9835, 0.6807, 0.6848], ["Y", 0.2558, 0.5555, 0.1566], ["O", 0.3912, 0.7757, 0.4717], ["O", 0.7604, 0.833, 0.5223], ["Y", 0.5716, 0.894, 0.4635], ["O", 0.9475, 0.0134, 0.8156], ["O", 0.8505, 0.8192, 0.3008], ["O", 0.4959, 0.228, 0.0508], ["O", 0.502, 0.2504, 0.5394], ["O", 0.8061, 0.5566, 0.739], ["Y", 0.5313, 0.4482, 0.6262], ["O", 0.4067, 0.3552, 0.7462], ["O", 0.9778, 0.8692, 0.6126], ["O", 0.4273, 0.6666, 0.149], ["O", 0.3715, 0.4863, 0.5171], ["Y", 0.7542, 0.411, 0.8774], ["O", 0.6293, 0.0413, 0.3042], ["Y", 0.823, 0.6783, 0.9454], ["O", 0.7245, 0.2329, 0.8712], ["Nb", 0.0411, 0.5574, 0.4177], ["O", 0.9608, 0.2262, 0.6135], ["Y", 0.631, 0.185, 0.7121], ["O", 0.7475, 0.2301, 0.4004], ["Y", 0.6813, 0.6841, 0.6574], ["Y", 0.0626, 0.1838, 0.454], ["O", 0.2755, 0.1172, 0.0529], ["O", 0.2526, 0.1975, 0.2943], ["O", 0.618, 0.5889, 0.495], ["O", 0.5096, 0.2471, 0.3025], ["O", 0.2038, 0.1217, 0.7637], ["Y", 0.3466, 0.2297, 0.8932], ["O", 0.7496, 0.2616, 0.1412], ["Y", 0.3556, 0.3314, 0.3915], ["Y", 0.3744, 0.7482, 0.669], ["O", 0.3541, 0.9256, 0.2321], ["O", 0.8714, 0.4897, 0.0203], ["O", 0.0724, 0.9657, 0.1363], ["Y", 0.5422, 0.8159, 0.1381], ["O", 0.2235, 0.2783, 0.5386], ["O", 0.1759, 0.7457, 0.7083], ["O", 0.5084, 0.6063, 0.738], ["Y", 0.137, 0.9466, 0.7137], ["Y", 0.1843, 0.7203, 0.9099], ["Y", 0.8871, 0.4045, 0.2063], ["O", 0.9719, 0.4121, 0.4137], ["Y", 0.4935, 0.9367, 0.826], ["O", 0.1309, 0.9071, 0.9136], ["O", 0.7161, 0.4917, 0.2551], ["Y", 0.2363, 0.4109, 0.6648], ["O", 0.4939, 0.9762, 0.0297], ["O", 0.3783, 0.7819, 0.8843], ["O", 0.1705, 0.0365, 0.5227], ["O", 0.9208, 0.817, 0.0263], ["O", 0.8158, 0.7746, 0.7738], ["Y", 0.419, 0.1104, 0.1995], ["Y", 0.756, 0.6466, 0.3513], ["Y", 0.0265, 0.201, 0.8019], ["O", 0.4069, 0.4596, 0.2534], ["O", 0.6604, 0.0598, 0.5639], ["O", 0.5942, 0.7585, 0.3186], ["O", 0.4317, 0.0374, 0.4468], ["O", 0.1062, 0.4048, 0.1254], ["Y", 0.478, 0.6124, 0.944], ["Y", 0.1283, 0.2151, 0.1414], ["Y", 0.0187, 0.7812, 0.1951], ["Y", 0.6582, 0.1184, 0.0016], ["O", 0.4576, 0.1203, 0.7814], ["O", 0.0125, 0.1453, 0.995], ["O", 0.0831, 0.8256, 0.3818], ["O", 0.5928, 0.467, 0.981], ["O", 0.1775, 0.333, 0.8486], ["O", 0.7004, 0.3589, 0.6682], ["O", 0.0168, 0.6312, 0.8725], ["O", 0.8175, 0.0199, 0.074], ["O", 0.3378, 0.9326, 0.6793], ["Y", 0.0606, 0.4585, 0.9388], ["Y", 0.2692, 0.9158, 0.4089], ["Nb", 0.6035, 0.1598, 0.4264], ["Y", 0.4482, 0.6199, 0.3694], ["O", 0.9144, 0.6569, 0.4911], ["O", 0.564, 0.8375, 0.6667], ["O", 0.2677, 0.5524, 0.9586], ["O", 0.1842, 0.7335, 0.1075], ["O", 0.9431, 0.3719, 0.8052], ["O", 0.9207, 0.0272, 0.4149], ["Y", 0.8871, 0.3977, 0.6172], ["Y", 0.8243, 0.112, 0.2496], ["O", 0.1972, 0.5771, 0.3538], ["Y", 0.2637, 0.9306, 0.0585], ["O", 0.9806, 0.2224, 0.2688], ["Y", 0.7952, 0.9424, 0.6972], ["Y", 0.5827, 0.3776, 0.1574], ["O", 0.6333, 0.7285, 0.9923], ["O", 0.6737, 0.0176, 0.8249], ["O", 0.0727, 0.5219, 0.5961], ["O", 0.9569, 0.5992, 0.2672]]}, "run_times": ["r²SCAN and HSE06 on the channel's crystal in our DFT code (4 atoms): 11 s on 16 vCPUs (Intel Xeon).", "melt, quench and vibrations of the glass with PET-MAD, 6 runs (99 atoms): 1,892 to 1,961 s each on 4 vCPUs (AMD EPYC).", "r²SCAN relaxation of the glass in our DFT code, 6 runs (99 atoms): 139 to 394 s each on 16 vCPUs (AMD EPYC).", "levels of the glass in our DFT code, once with HSE06 and twice with dielectric-dependent PBE0, 6 runs (99 atoms): 186 to 513 s each on 16 vCPUs (AMD EPYC).", "melt and quench of the insulator on the channel with PET-MAD, 10 runs (281 atoms): 784 to 1,412 s each on 16 vCPUs (AMD EPYC, Intel Xeon).", "r²SCAN relaxation of the stack in our DFT code, 10 runs (371 atoms): 398 to 1,115 s each on 16 vCPUs (AMD EPYC, Intel Xeon)."]}